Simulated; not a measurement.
{"formula": "K3AgS2", "space_group": "R-3c", "property": "relaxed structure and formation energy", "method": {"name": "r²SCAN+rVV10", "program": "dft"}, "notes": ["A learned potential took the relaxation's first steps, and DFT finished it. No distortion of lower symmetry was looked for, except any that an order of spins or orbitals brings, so the crystal may be unstable against one.", "The hull is built from a list of measured and predicted phases of these elements, in the same method. Most of those were relaxed by a learned potential and then loosely by DFT, which in a few left the potential's cell as it was.", "In our tests the cohesive energies of 22 transition metals missed by 0.4 eV per atom on average, and a compound carries its elements' errors in proportion.", "The formation energy is relative to bcc K, fcc Ag and orthorhombic S₈.", "r²SCAN+rVV10 puts Cu's and Ag's filled d levels too high, so such a compound's gap is typically 0.6 to 1.1 eV too narrow, and can close."], "values": {"formation_energy_eV_per_atom": -1.044, "energy_above_hull_meV_per_atom": 0, "cohesive_energy_eV_per_atom": 3.06, "band_gap_eV": 2.71, "gap_is_direct": false, "least_direct_gap_eV": 2.82, "density_g_per_cm3": 2.58, "volume_Å3_per_atom": 31.04, "magnetic_order": "none", "dimensions_of_bonding": 3, "is_polar": false, "nearest_neighbours_Å": {"Ag–S": 2.34, "K–S": 3.18}, "neighbours": {"K": "4 S (2 at 3.18 and 2 at 3.21 Å) [KS₄, with angles of 85, 105, 108 and 128°]", "Ag": "2 S at 2.34 Å (180° apart)", "S": "1 Ag at 2.34 Å and 6 K (3 at 3.18 and 3 at 3.21 Å)"}, "shortest_distances_of_other_pairs_Å": {"K–Ag": 3.43, "K–K": 3.89}, "lowest_mixture_of_other_formulas": [{"formula": "K2S", "space_group": "Fm-3m", "share_of_atoms": 0.5, "formation_energy_eV_per_atom": -1.27, "structure_is_from": "the Materials Project"}, {"formula": "KAgS", "space_group": "P6_3/mmc", "share_of_atoms": 0.5, "formation_energy_eV_per_atom": -0.788, "structure_is_from": "our own calculations"}], "energy_above_that_mixture_meV_per_atom": -16}, "structure": {"cell": {"a": 8.486, "c": 17.916}, "sites": [["K", "18e", 0.2776, 0, 0.25], ["Ag", "6b", 0, 0, 0], ["S", "12c", 0, 0, 0.1304]], "relaxed_in": "r²SCAN+rVV10", "before_relaxation": {"source": "a calculated one, made by putting other elements into a structure from the Materials Project or the Crystallography Open Database and relaxing it with the learned potential PET-OMat", "space_group": "R-3c", "cell": {"a": 8.692, "c": 18.055}, "sites": [["K", "18e", 0.2776, 0, 0.25], ["Ag", "6b", 0, 0, 0], ["S", "12c", 0, 0, 0.13]]}}, "notes_on_the_results": {"notes": ["Another structure of this formula, one built by analogy with a form of Na₃AgS₂, in space group Ibam, lies 36 meV per atom above the crystal.", "The relaxed crystal is itself among the listed phases, one from OQMD.", "No moments survive from a start with parallel spins.", "The band gap is indirect, from the zone-boundary point k = (0, 0.5, 1) to Γ. The least direct gap lies at Γ. Here k is in the reciprocal axes of the conventional cell."], "on_the_method": {"known_error": "On compounds with a large volume per atom in our tests, it missed measured formation enthalpies by 0.06 eV per atom and volumes by 1.7% on average. Its competing phases and elements may have used any of our builds. Put on one zero, their energies agreed within 0.13 meV per atom in nine of ten, but about one magnetic run in fifty ended in another state."}}, "run_times": {"relaxation_and_ground_state": ["The learned potential PET-MAD, first guess at the structure, which DFT may not use (12 atoms): 14 s on 4 vCPUs (AMD EPYC).", "r²SCAN+rVV10 single point, 2 runs (12 atoms): 13 s (3×3×3 k-mesh, spin-polarised) and 16 s (5×5×5 k-mesh) on 4 vCPUs (Intel Xeon).", "r²SCAN+rVV10 relaxation (12 atoms, 3×3×3 k-mesh, 5 steps): 15 s on 4 vCPUs (Intel Xeon).", "r²SCAN+rVV10 single point with band energies (12 atoms, 3×3×3 k-mesh, bands at 43 k-points): 6 s on 16 vCPUs (AMD EPYC).", "r²SCAN+rVV10 single point with band energies (12 atoms, 3×3×3 k-mesh, bands at 19 k-points): 12 s on 4 vCPUs (Intel Xeon).", "Together these used 6.3 vCPU-minutes."]}}